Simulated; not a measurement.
{"formula": "Mn2Te2S", "space_group": "R-3m", "property": "relaxed structure and formation energy", "method": {"name": "r²SCAN+rVV10", "program": "dft", "known_error": "On layered crystals in our tests, it missed measured formation enthalpies by 0.08 eV per atom and volumes by 1.9% on average. Its competing phases and elements may have used any of our builds. Put on one zero, their energies agreed within 0.13 meV per atom in nine of ten, but about one magnetic run in fifty ended in another state."}, "notes": ["A learned potential took the relaxation's first steps, and DFT finished it. No distortion of lower symmetry was looked for, except any that an order of spins or orbitals brings, so the crystal may be unstable against one.", "The values with spin–orbit coupling rest on a further run, with no atom moved and the spins started along c. All the others leave it out.", "The hull is built from a list of measured and predicted phases of these elements, in the same method. Most of those were relaxed by a learned potential and then loosely by DFT, which in a few left the potential's cell as it was.", "In our tests the cohesive energies of 22 transition metals missed by 0.4 eV per atom on average, and a compound carries its elements' errors in proportion.", "The states at the Fermi level are averaged over about 0.1 eV.", "Our list of phases has no other structure of this formula, so none was compared.", "Without a U, r²SCAN+rVV10 can turn an insulating sulfide or selenide with moments into a metal, as r²SCAN did GaV₄S₈ in our tests, though most such metals had no gap in HSE06 either.", "r²SCAN+rVV10 can give a metal moments that are too large, or that the real one lacks, and can choose the wrong order.", "r²SCAN's large moments on Mn made several metals' volumes over 5% too large in our tests."], "caution": "Some of these results are doubtful; see the notes after them.", "values": {"formation_energy_eV_per_atom": -0.594, "energy_above_hull_meV_per_atom": 94, "cohesive_energy_eV_per_atom": 3.6, "band_gap_eV": 0.0, "states_at_fermi_level_per_eV_per_atom": 0.32, "unenhanced_sommerfeld_coefficient_mJ_per_K2_per_mol_of_atoms": 0.75, "density_g_per_cm3": 5.69, "volume_Å3_per_atom": 23.19, "magnetic_order": "ferromagnetic", "kind_of_order_is_decided_in_this_method": true, "net_moment_μB_per_formula_unit": 8.02, "formation_energy_with_spin_orbit_eV_per_atom": -0.592, "band_gap_with_spin_orbit_eV": 0.0, "states_at_fermi_level_with_spin_orbit_per_eV_per_atom": 0.33, "dimensions_of_bonding": 2, "is_polar": false, "nearest_neighbours_Å": {"Mn–S": 2.6, "Mn–Te": 2.72}, "neighbours": {"Mn": "3 S at 2.60 Å and 3 Te at 2.72 Å [MnS₃Te₃ octahedron]", "Te": "3 Mn at 2.72 Å", "S": "6 Mn at 2.60 Å"}, "shortest_distances_of_other_pairs_Å": {"Mn–Mn": 3.66}, "lowest_mixture_of_other_formulas": [{"formula": "MnTe2", "space_group": "P-3m1", "share_of_atoms": 0.6, "formation_energy_eV_per_atom": -0.41, "structure_is_by_analogy": true}, {"formula": "MnS", "space_group": "F-43m", "share_of_atoms": 0.4, "formation_energy_eV_per_atom": -1.103, "structure_is_from": "the Materials Project"}], "energy_above_that_mixture_meV_per_atom": 94}, "structure": {"cell": {"a": 3.7, "c": 29.337}, "sites": [["Mn", "6c", 0, 0, 0.384], ["Te", "6c", 0, 0, 0.2255], ["S", "3a", 0, 0, 0]], "relaxed_in": "r²SCAN+rVV10", "before_relaxation": {"source": "a calculated one from the Alexandria database", "space_group": "R-3m", "cell": {"a": 3.643, "c": 30.391}, "sites": [["Mn", "6c", 0, 0, 0.3808], ["Te", "6c", 0, 0, 0.2298], ["S", "3a", 0, 0, 0]]}}, "notes_on_the_results": {"notes": ["Through its 3 Te and 3 S, Mn shares edges with 9 Mn, and corners with 3 Mn (Mn–S–Mn 180°).", "The strongest bonds, judged by their lengths, form layers, and the shortest contact between those is Te–Te at 4.06 Å.", "The formation energy is relative to antiferromagnetic δ-Mn (lower in r²SCAN+rVV10 than its usual form), trigonal Te and orthorhombic S₈.", "The MnTe₂ in the mixture lies 5 meV per atom below a measured form, which is in space group Pa-3 (COD 1011352).", "The MnS in the mixture lies 13 meV per atom below its usual form, which is in space group Fm-3m (COD 9008675).", "The Mn ions lie on a symmetry axis and, by a rough count from the net moment, may have their d level partly filled, and no run started from a Jahn–Teller distortion that alternates from ion to ion. So r²SCAN+rVV10 could have missed a gap that needs such a distortion, or an order of the orbitals or charges."]}, "run_times": {"relaxation_and_ground_state": ["The learned potential PET-OMat, first guess at the structure, which DFT may not use (5 atoms): 12 s on 4 vCPUs (AMD EPYC).", "r²SCAN+rVV10 single point, 5 runs (5 atoms, spin-polarised): from 7 s (100 k-points) to 10 s (432 k-points, light settings) on 4 vCPUs (AMD EPYC), summing to 41 s.", "r²SCAN+rVV10 single point, 8 runs (spin-polarised, light settings): from 5 s (10 atoms, 196 k-points) to 26 s (20 atoms, 108 k-points) on 16 vCPUs, summing to 98 s.", "r²SCAN+rVV10 relaxation, 8 runs (spin-polarised): from 11 s (5 atoms, 432 k-points, 7 steps) to 74 s (20 atoms, 90 k-points, 9 steps) on 16 vCPUs, summing to 3.6 min.", "r²SCAN+rVV10 single point with band energies, 2 runs (5 atoms, 784 k-points, spin-polarised): 6 s (bands at 19 k-points) and 7 s (bands at 208 k-points) on 16 vCPUs (AMD EPYC).", "r²SCAN+rVV10 single point with density of states (5 atoms, 169 k-points, 1,352-point k-mesh for the density of states, spin-polarised): 9 s on 16 vCPUs (AMD EPYC).", "r²SCAN+rVV10+SOC single point with density of states (5 atoms, 169 k-points, 1,352-point k-mesh for the density of states): 14 s on 16 vCPUs (AMD EPYC).", "Together these used 97 vCPU-minutes."]}}